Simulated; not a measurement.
{"formula": "CaMgSi2O6", "space_group": "C2/c", "property": "point defect", "of": {"defect": "La on Ca's site"}, "method": {"name": "DD-RSH-CAM supercell at one k-point, with the atoms held where r²SCAN left them after a search in PBEsol, and corrected for its size", "program": "VASP 6.6.1, with our DFT code for the band gap and the permittivities, and pydefect 0.10.1 for the correction", "known_error": "Seventeen donors' levels were 0.19 eV from measured ones on average, but the six deeper than 0.1 eV were 0.4 off and the worst 1.7."}, "notes": ["Charges from +1 to −3 were calculated, in a supercell of 80 atoms whose images lie 9.8 Å apart. There, at one mean-value k-point, away from Γ, VASP relaxed 20 defect structures with PBEsol, and then, with r²SCAN, the best at each charge that the defect held. A relaxation stops, often at its first step in the second functional, once it is predicted to gain under 4 meV more in the first or 8 meV in the second, and that gain is counted. One that runs out of steps may have up to 50 meV left. The size correction (after Kumagai and Oba) uses a static permittivity of 7.3 to 9.5 by axis.", "VASP then ran DD-RSH-CAM on six of the defect's structures and on the perfect cell, with the atoms held. Those are the states that were stable in r²SCAN or might become so, with any other spin that lay lowest in PBEsol but that neither of the two could hold, and the hybrid hasn't tested any other charge. The valence-band top is the perfect cell's highest level, moved by r²SCAN's step from its k-point to the true top, and the gap of 9.2 eV is DD-RSH-CAM's by our DFT code. DD-RSH-CAM's share of exact exchange falls from 100% at short range to 35% at long range, which is the inverse of the crystal's electronic permittivity, and is half way between at 0.3 Å.", "This La has its usual valence at a charge of +1, so at −2 and −3 the last electrons may be trapped on the host's atoms beside it. Only the nearest neighbours are listed, so longer bonds may be left out.", "In our tests on nine oxides of Zn, Cd or main-group metals, DD-RSH-CAM's gap was always wider than the measured one, by 0.7 eV on average. So this gap may be too wide, and levels may lie nearer one edge or both than is given.", "The remaining notes are on the crystal's structure and ground state.", "The gap in r²SCAN is typically 20 to 30% too narrow, by our tests."], "caution": "Some of these results are doubtful; see the notes after them.", "values": {"host_band_gap_eV": 9.24, "stable_charges": null, "transition_levels": [{"charges": "+1/-2", "above_valence_band_eV": null, "below_conduction_band_eV": null}, {"charges": "-2/-3", "above_valence_band_eV": null, "below_conduction_band_eV": null}]}, "structure": {"cell": {"a": 9.759, "b": 8.907, "c": 5.26, "beta": 105.98}, "sites": [["Ca", "4e", 0, 0.1993, 0.25], ["Mg", "4e", 0, 0.5913, 0.25], ["Si", "8f", 0.2136, 0.0935, 0.7691], ["O", "8f", 0.1157, 0.4123, 0.1425], ["O", "8f", 0.1382, 0.2505, 0.6798], ["O", "8f", 0.1494, 0.0174, 0.0028]], "relaxed_in": "r²SCAN", "starting_structure": "a measured one from the Crystallography Open Database"}, "ground_state": {"method": "r²SCAN", "program": "our DFT code", "energy_above_hull_meV_per_atom": 0, "magnetic_order": "none"}, "notes_on_the_results": {"notes": ["The study in r²SCAN has these doubts. At a charge of 0 the electron settles on La, whose empty 4f levels r²SCAN puts too low, so that charge's energy and levels aren't settled. Whether a charge more negative than 0 is stable isn't known, since that turns on an energy that this method can't give. The hybrid ran only on its structures, so a level beside a charge of 0 isn't settled here either.", "As the Fermi level rises through the gap, the defect's charge seems to go from +1 to −2, then −3. (+1/−2) isn't settled, and came out 7.98 eV above the valence-band top and 1.26 eV below the conduction-band bottom. It takes more than one electron at once (negative U), and there the charge 0 lies 0.40 eV higher and −1 lies 0.29 eV higher. (−2/−3) isn't settled, and came out 8.11 eV above the valence-band top and 1.13 eV below the conduction-band bottom.", "Counting from the valence-band top, the study from r²SCAN's energies, in HSE06's gap of 7.0 eV, has (+1/0) at 5.19 eV; (0/−3) unsettled at 6.69 eV. That puts (+1/0) 1.82 eV below HSE06's conduction-band bottom. That study's energy at a charge of 0 isn't plain r²SCAN's, whose self-interaction tends to spread a carrier. The trapped electron's energy is taken from its orbital, as calculated in the same structure without that carrier. Not all of that study's levels are settled.", "At a charge of +1, it has 8 O at 2.36 to 2.73 Å, where Ca had 8 O at 2.34 to 2.74 Å. At a charge of −2, with one unpaired electron and 47% of the atoms' spin on one La, it has 8 O at 2.42 to 2.87 Å, where Ca had 8 O at 2.34 to 2.74 Å, and 2 Si atoms have moved 0.6 to 0.7 Å off their sites. At a charge of −3, it has 8 O at 2.38 to 2.65 Å, where Ca had 8 O at 2.34 to 2.74 Å, and 3 Si atoms have moved 0.6 to 0.8 Å off their sites.", "At a charge of −2, DD-RSH-CAM leaves a force of 0.8 eV/Å, net of any in the perfect cell, on an atom, so that state might gain up to some tenths of an eV by relaxing. With self-interaction taken out, the study in r²SCAN traps an electron 1.82 eV from the conduction-band bottom, at a charge of 0. Methods can differ by half an eV or more on such a carrier, even on one structure.", "At a charge of −3 at least one starting structure didn't settle, or rearranged the whole cell, and is left out. Where La has a partly filled d or f shell, its levels are less sure, since its structures and spins come from semilocal functionals, and a hybrid too can misplace such a shell.", "The remaining notes are on the crystal's structure and ground state.", "Learned potentials relaxed some other structures of this formula and put them higher, and DFT didn't calculate them, so one may still be lower."]}, "run_times": {"this_property": ["Our DFT code, r²SCAN DFPT permittivity and Born charges with their ground state (20 atoms, 45 k-points, further k-points of its own for the field's response): 10 s on 16 vCPUs (AMD EPYC).", "Our DFT code, RPA@r²SCAN dielectric matrix at one q-point with its ground state (20 atoms, 2 k-points, 917 empty bands, 150 eV screening cutoff): 17 s on 16 vCPUs (AMD EPYC).", "Our DFT code, DD-RSH-CAM single point (20 atoms, 30 k-points): 45 s on 16 vCPUs (AMD EPYC).", "Our DFT code, r²SCAN single point (20 atoms, 45 k-points): 6 s on 4 vCPUs (AMD EPYC).", "Our DFT code, HSE06 single point (20 atoms, 30 k-points): 35 s on 16 vCPUs (AMD EPYC).", "Our DFT code, r²SCAN single point with band energies (20 atoms, 90 k-points, bands at 4 k-points): 21 s on 4 vCPUs (AMD EPYC).", "Our DFT code, r²SCAN DFPT Γ-point phonons, permittivity and Born charges with their ground state (20 atoms, 45 k-points, further k-points of its own for the field's response): 82 s on 16 vCPUs (Intel Xeon).", "pydefect, finite-size charge corrections, 31 runs: 2 to 4 s each on 4 vCPUs (AMD EPYC), summing to 79 s.", "Its runs, timed or not, include those on the perfect crystal, and the semilocal search for the defect's structures."]}}